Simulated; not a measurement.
{"material": "amorphous Si₅₅B₄₅ oxynitride with 37% N", "nominal_atomic_percent": {"B": 18.02, "N": 22.19, "O": 37.78, "Si": 22.02}, "how_its_cells_were_made": "The learned potential PET-MAD-S 1.6 cooled 6 melts of about 100 atoms (starting temperature 4000 to 4400 K) at 110 to 120 K/ps, with its pressure corrected to DFT's, to 45% of their starting temperature, and then to 300 K in a few ps. VASP, in r²SCAN+rVV10 without spin, then relaxed each glass's atoms and volume at 0 K. Springs kept the hot anions from pairing. So fast a quench leaves more disorder than a real glass has, and the composition may really crystallise or unmix.", "caution": "Some of these results are doubtful; see the notes after them.", "cell": "Number 4 of 6. One cell's values scatter about the glass's.", "atoms_in_the_cell": {"B": 18, "N": 22, "O": 36, "Si": 21}, "structure": {"method": "A learned potential's quench, last relaxed in r²SCAN+rVV10 by our DFT code.", "cubic_cell_side_angstrom": 10.61, "positions_angstrom": {"B": [[3.17, 4.79, 0.55], [8.65, 9.69, 3.77], [6.51, 0.51, 8.31], [5.4, 4.51, 10.15], [5.21, 1.16, 4.32], [0.13, 0.42, 4.41], [5.92, 3.08, 5.72], [7.81, 5.49, 9.05], [1.24, 5.17, 4.94], [10.55, 0.79, 10.01], [10.6, 8.29, 1.9], [9.48, 9.47, 0.02], [4.89, 6.6, 0.9], [7.0, 8.9, 7.34], [5.23, 7.6, 6.66], [2.35, 3.05, 6.17], [9.37, 7.23, 9.72], [7.3, 6.41, 0.48]], "N": [[7.14, 1.73, 8.87], [0.63, 5.61, 6.18], [9.36, 7.13, 6.44], [7.21, 9.94, 8.04], [9.59, 8.79, 1.27], [9.81, 8.63, 9.44], [9.14, 4.01, 5.67], [4.93, 3.24, 9.67], [3.86, 7.43, 1.44], [4.39, 6.49, 6.25], [1.57, 7.69, 7.72], [5.62, 3.73, 7.02], [9.26, 0.32, 10.47], [6.66, 7.84, 6.49], [6.66, 4.68, 9.36], [10.55, 6.43, 9.67], [2.0, 5.62, 0.58], [4.41, 8.43, 7.57], [4.56, 5.27, 0.45], [8.07, 6.64, 9.86], [1.15, 7.69, 2.37], [1.0, 2.79, 6.73]], "O": [[8.66, 5.05, 8.02], [2.83, 3.47, 0.53], [8.17, 2.79, 0.61], [8.1, 8.57, 4.34], [7.65, 5.39, 1.33], [9.95, 9.98, 4.08], [5.88, 1.35, 3.15], [5.55, 1.78, 5.51], [2.59, 2.21, 8.78], [2.91, 9.81, 1.56], [3.03, 4.19, 6.42], [2.09, 5.99, 4.21], [3.32, 8.42, 3.78], [10.12, 4.46, 0.93], [6.16, 7.1, 0.75], [2.91, 2.18, 5.32], [1.8, 8.21, 10.42], [5.49, 9.47, 2.37], [0.82, 4.04, 9.22], [1.04, 8.16, 5.12], [3.7, 1.11, 0.28], [1.47, 0.17, 4.5], [0.92, 3.94, 4.41], [10.58, 1.64, 8.96], [3.61, 5.7, 8.39], [8.59, 3.88, 3.06], [7.73, 6.02, 4.61], [5.12, 0.56, 8.11], [3.1, 9.91, 9.27], [7.93, 10.46, 2.94], [10.16, 1.64, 4.67], [2.95, 10.53, 6.71], [6.53, 3.74, 4.71], [6.74, 0.57, 0.72], [4.16, 0.28, 4.34], [1.09, 0.33, 0.02]], "Si": [[6.22, 3.18, 8.58], [1.07, 2.68, 8.42], [3.27, 7.13, 7.58], [7.98, 4.4, 4.46], [2.21, 7.22, 1.04], [0.55, 5.05, 10.44], [4.32, 4.94, 7.02], [9.55, 5.36, 6.69], [4.0, 8.89, 2.35], [2.84, 0.58, 5.25], [1.93, 7.58, 3.91], [3.53, 2.47, 10.09], [0.5, 7.31, 6.38], [2.65, 10.5, 0.11], [7.99, 7.4, 5.43], [6.49, 0.14, 2.25], [10.55, 3.04, 5.38], [3.95, 10.05, 7.91], [7.88, 1.36, 10.44], [8.63, 4.1, 1.45], [0.75, 7.87, 9.23]]}}, "density": {"method": "The volume that VASP's r²SCAN+rVV10 gave after the learned potential's quench.", "known_error": "It was 4% from the measured density (root mean square) in 45 oxide glasses and dense films.", "g_per_cm3": 2.32}, "thermal_conductivity": {"method": "Calculated by the harmonic theory of Allen and Feldman, in r²SCAN+rVV10 without spin, by our plane-wave PAW DFT code. That relaxed the cell's atoms again at its volume, to 0.003 eV/Å, and found its force constants by perturbation theory, at 500 eV and Γ. They were interpolated to 4×4×4 wavevectors, with the long-ranged forces of the Born charges. A mode's diffusivity sums its couplings to the others by the heat flux, and we gave that sum's delta function a Gaussian's standard deviation of 2 meV, which is four spacings of the lower half of the modes. The modes have Bose–Einstein statistics, and the structure is frozen at every temperature. Anharmonicity, the long free paths of sound waves, any electrons' heat and a film's interfaces are left out.", "known_error": "It usually reads low, and it failed its check on films. For about 55 bulk oxide glasses at room temperature, it gave a median 0.8 of the measured value, and 0.65 to 1.1 for eight in ten. About a quarter of those were measured as diffusivities, which we multiplied by our own heat capacities. For 19 oxide and nitride films the median was 0.8 too, but that range was 0.5 to 1.6, and it predicted the changes between one laboratory's films no better than assuming none. In–Zn and In–Ga–Zn oxides read 0.45 to 0.75, and no oxide of Hf or Zr could be checked. Other temperatures are nearly unchecked, and the cold values can be much lower still, as Si₃N₄'s was at 100 K.", "at_300_k_w_per_m_k": 0.927, "along_x_y_and_z_at_300_k_w_per_m_k": [1.05, 0.974, 0.756], "by_temperature_w_per_m_k": {"100 K": 0.382, "150 K": 0.575, "200 K": 0.723, "250 K": 0.837, "300 K": 0.927, "400 K": 1.05, "500 K": 1.14, "600 K": 1.2}}, "dielectric_response": {"method": "Perturbation theory in r²SCAN+rVV10 by our DFT code, on a shifted 2×2×2 mesh, with the ions' part from the harmonic modes at Γ. One soft mode can dominate that part in a cell.", "known_error": "These weren't themselves checked against measurements. In 356 oxide cells both constants were a median 2% above those of a method in VASP, whose static constant erred by about 25% against measured oxides. That one was 1.6 to 1.8 times too high for five of nine films with much La or Zr, and only 0.4 to 0.6 of the four highest measured constants, those of Nb₂O₅, SrTa₂O₆, LaLuO₃ and a bismuth borate.", "electronic_dielectric_constant": 2.72, "static_dielectric_constant": 4.77, "mean_born_charges_e": {"B": 2.11, "N": -1.99, "O": -1.74, "Si": 3.26}}, "notes_on_the_results": {"caution": ["In this cell, as last relaxed in r²SCAN+rVV10 by our DFT code, boron has only two neighbours within 2 Å at 2 of 18 sites. The learned potential's fast quench often leaves such atoms, which a real glass needn't have. In r²SCAN+rVV10, cells with them typically have a harmonic mode at 1,800 to 2,100 cm⁻¹, which cells without them lack."]}, "run_times": ["r²SCAN+rVV10 relaxation, perturbation theory with a field and Allen–Feldman sums in our DFT code (97 atoms): 350 s on 16 vCPUs (AMD EPYC)."]}